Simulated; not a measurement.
{"formula": "WB", "space_group": "I4_1/amd", "property": "relaxed structure and ground state", "method": {"name": "PBE0", "program": "dft", "in_general": "The crystal is relaxed with density functional theory in a plane-wave PAW code, using PBE0, a hybrid functional with a quarter of exact exchange, with spin. DFT starts from a learned potential's guess (PET-MAD or PET-OMat) where that lies near the starting structure, and from the starting structure too where the guess goes far. A few collinear magnetic orders are tried wherever a moment survives, and the relaxation keeps the starting symmetry unless such an order lowers it. All this is at 0 K, for perfectly ordered crystals, without zero-point energy, spin–orbit coupling, a Hubbard U or long-range dispersion forces. Here r²SCAN relaxes each crystal first and searches its magnetic orders. PBE0 then relaxes it again on a coarser k-mesh, and its energy is corrected to the usual mesh by the change that r²SCAN shows between the two. In HSE06, where we tested it, that leaves an error of about 2 meV per atom in an insulator, and up to 20 in a metal. Where both functionals give a crystal no moments and a gap of over 0.15 eV, and r²SCAN shows that the coarser mesh displaces its structure, that is corrected in the same way."}, "notes": ["PBE0 began from r²SCAN's result, and ran on a coarser k-mesh. Its energy is corrected to the usual mesh by the change that r²SCAN shows between the two, which in a metal leaves it uncertain by 5 to 20 meV per atom."], "structure": {"origin_choice": 2, "cell": {"a": 3.122, "c": 16.863}, "sites": [["W", "8e", 0, 0.25, 0.0718], ["B", "8e", 0, 0.25, 0.2185]], "relaxed_in": "PBE0", "starting_structure": "a measured one from the Crystallography Open Database", "before_relaxation": {"space_group": "I4_1/amd", "origin_choice": 2, "cell": {"a": 3.115, "c": 16.93}, "sites": [["W", "8e", 0, 0.25, 0.072], ["B", "8e", 0, 0.25, 0.227]]}}, "values": {"volume_Å3_per_atom": 10.27, "density_g_per_cm3": 15.73, "formation_energy_eV_per_atom": -0.387, "band_gap_eV": 0.0, "magnetic_order": "none"}, "measured": ["Measured at an unlisted temperature: a = 3.115 Å and c = 16.930 Å (Wyckoff, Crystal Structures, volume 1, 1963; COD 9008954). The relaxed volume is 0.1% larger. In the measured cell, the relaxed fractional coordinates put every atom within 0.15 Å of its measured place. One B atom's 2 nearest B in the measured crystal lie at a mean of 1.74 Å, and in the relaxed one the same atoms lie at a mean of 1.89 Å. Either the calculation or the measurement may be at fault, since published coordinates are often much less sure than the cell."], "notes_on_the_results": {"notes": ["Relaxed WB: space group I4_1/amd, 8 atoms in the primitive cell, 10.27 Å³ per atom, 15.73 g/cm³", "Neighbours: W has 7 B (4 at 2.31, 2 at 2.34 and 1 at 2.47 Å) and 10 W (4 at 2.84, 2 at 2.88 and 4 at 3.12 Å). B has 2 B at 1.89 Å (112° apart) and 7 W (4 at 2.31, 2 at 2.34 and 1 at 2.47 Å).", "Formation energy: −0.387 eV per atom, from bcc W (space group Im-3m) and α-rhombohedral B (space group R-3m).", "Magnetism: no moments. No lower state with moments came from a search in r²SCAN, or from a start with high spins in PBE0.", "r²SCAN had relaxed the crystal to 10.34 Å³ per atom.", "Band gap (PBE0): none, so it is a metal."]}, "run_times": {"this_calculation": ["r²SCAN single point, 7 runs (8 atoms): from 5 s (144 k-points) to 10 s (1,024 k-points) on 4 vCPUs, summing to 51 s.", "r²SCAN relaxation (8 atoms, 576 k-points, 6 steps): 10 s on 4 vCPUs (AMD EPYC).", "PBE0 single point, 3 runs (8 atoms, 144 k-points): from 13 min to 39 min (spin-polarised) on 16 vCPUs (AMD EPYC), summing to 82 min.", "PBE0 relaxation (8 atoms, 144 k-points, 5 steps): 45 min on 16 vCPUs (AMD EPYC).", "Together these used 34 vCPU-hours."]}}